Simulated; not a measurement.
{"formula": "ScHfN2", "space_group": "R-3m", "property": "relaxed structure and formation energy", "method": {"name": "r²SCAN", "program": "dft", "known_error": "On compounds other than oxides and halides in our tests, it missed measured formation enthalpies by 0.06 eV per atom and volumes by 1.6% on average. Its competing phases and elements may have used any of our builds. Put on one zero, their energies agreed within 0.13 meV per atom in nine of ten, but about one magnetic run in fifty ended in another state."}, "notes": ["A learned potential took the relaxation's first steps, and DFT finished it. No distortion of lower symmetry was looked for, except any that an order of spins or orbitals brings, so the crystal may be unstable against one.", "The values with spin–orbit coupling rest on a further run, with no atom moved. All the others leave it out.", "The hull is built from a list of measured and predicted phases of these elements, in the same method. Most of those were relaxed by a learned potential and then loosely by DFT, which in a few left the potential's cell as it was.", "In our tests the cohesive energies of 22 transition metals missed by 0.4 eV per atom on average, and a compound carries its elements' errors in proportion.", "The states at the Fermi level are averaged over about 0.1 eV.", "The formation energy is relative to hcp Sc (ferromagnetic in r²SCAN, unlike the real metal; the moments lower that metal by about 40 meV per Sc atom), hcp Hf and N₂ molecules.", "Our list of phases has no other structure of this formula, so none was compared."], "values": {"formation_energy_eV_per_atom": -2.111, "energy_above_hull_meV_per_atom": 0, "cohesive_energy_eV_per_atom": 7.1, "band_gap_eV": 0.0, "states_at_fermi_level_per_eV_per_atom": 0.22, "unenhanced_sommerfeld_coefficient_mJ_per_K2_per_mol_of_atoms": 0.52, "density_g_per_cm3": 9.1, "volume_Å3_per_atom": 11.47, "magnetic_order": "none", "formation_energy_with_spin_orbit_eV_per_atom": -2.108, "band_gap_with_spin_orbit_eV": 0.0, "states_at_fermi_level_with_spin_orbit_per_eV_per_atom": 0.22, "dimensions_of_bonding": 3, "is_polar": false, "nearest_neighbours_Å": {"Hf–N": 2.24, "Sc–N": 2.27}, "neighbours": {"Sc": "6 N at 2.27 Å, 6 Sc at 3.19 Å and 6 Hf at 3.19 Å [ScN₆ octahedron]", "Hf": "6 N at 2.24 Å, 6 Hf at 3.19 Å and 6 Sc at 3.19 Å [HfN₆ octahedron]", "N": "3 Hf at 2.24 Å and 3 Sc at 2.27 Å"}, "lowest_mixture_of_other_formulas": [{"formula": "Sc5Hf3N8", "space_group": "R-3m", "share_of_atoms": 0.5, "formation_energy_eV_per_atom": -2.153, "structure_is_from": "Alexandria"}, {"formula": "Sc3Hf5N8", "space_group": "R-3m", "share_of_atoms": 0.5, "formation_energy_eV_per_atom": -2.062, "structure_is_from": "Alexandria"}], "energy_above_that_mixture_meV_per_atom": -3}, "structure": {"cell": {"a": 3.188, "c": 15.632}, "sites": [["Sc", "3a", 0, 0, 0], ["Hf", "3b", 0, 0, 0.5], ["N", "6c", 0, 0, 0.2484]], "relaxed_in": "r²SCAN", "before_relaxation": {"source": "a calculated one, made by putting other elements into a structure from the Materials Project or the Crystallography Open Database and relaxing it with the learned potential PET-OMat", "space_group": "R-3m", "cell": {"a": 3.198, "c": 15.69}, "sites": [["Sc", "3a", 0, 0, 0], ["Hf", "3b", 0, 0, 0.5], ["N", "6c", 0, 0, 0.248]]}}, "notes_on_the_results": {"notes": ["Through its 6 N, Sc shares edges with 6 Sc and 6 Hf, and corners with 6 Hf. Through its 6 N, Hf shares edges with 6 Sc and 6 Hf, and corners with 6 Sc.", "The relaxed crystal is itself among the listed phases, one from Alexandria.", "No lower state came from starting with parallel spins."]}, "run_times": {"relaxation_and_ground_state": ["The learned potential PET-MAD, first guess at the structure, which DFT may not use (4 atoms): 13 s on 4 vCPUs (AMD EPYC).", "r²SCAN single point, 4 runs (4 atoms): from 3 s (196 k-points, spin-polarised) to 7 s (864 k-points, spin-polarised, light settings) on 4 vCPUs, summing to 23 s.", "r²SCAN relaxation, 2 runs (4 atoms, 5 steps): 5 s (864 k-points) and 19 s (5,324 k-points) on 4 vCPUs (AMD EPYC 9R45).", "r²SCAN single point with band energies (4 atoms, 864 k-points, bands at 522 k-points): 9 s on 4 vCPUs (Intel Xeon 6975P-C).", "r²SCAN single point with density of states (4 atoms, 2,916 k-points): 9 s on 4 vCPUs (AMD EPYC).", "r²SCAN+SOC single point with density of states (4 atoms, 2,916 k-points): 17 s on 4 vCPUs (AMD EPYC 9R45).", "Together these used 6.3 vCPU-minutes."]}}